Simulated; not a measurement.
{"formula": "La2S6O21", "space_group": "P-1", "property": "relaxed structure and formation energy", "method": {"name": "r²SCAN", "program": "dft", "known_error": "On oxides and halides in our tests, it missed measured formation enthalpies by 0.07 eV per atom and volumes by 1% on average. Its competing phases and elements may have used any of our builds. Put on one zero, their energies agreed within 0.13 meV per atom in nine of ten, but about one magnetic run in fifty ended in another state."}, "notes": ["The hull is built from a list of measured and predicted phases of these elements, in the same method. Most of those were relaxed by a learned potential and then loosely by DFT, which in a few left the potential's cell as it was.", "A label such as La1 counts that element's sites, in the structure's order.", "The formation energy is relative to double hcp La, orthorhombic S₈ and O₂ molecules.", "Our list of phases has no other structure of this formula, so none was compared.", "The gap in r²SCAN is typically 20 to 30% too narrow, by our tests."], "values": {"formation_energy_eV_per_atom": -1.892, "energy_above_hull_meV_per_atom": 0, "cohesive_energy_eV_per_atom": 4.83, "band_gap_eV": 5.06, "gap_is_direct": true, "least_direct_gap_eV": 5.06, "density_g_per_cm3": 3.25, "volume_Å3_per_atom": 14.21, "magnetic_order": "none", "dimensions_of_bonding": 3, "is_polar": false, "nearest_neighbours_Å": {"S–O": 1.42, "La–O": 2.45}, "neighbours": {"La1": "9 O at 2.45 to 2.74 Å", "La2": "8 O at 2.45 to 2.55 Å", "S1 and S2": "4 O at 1.44 to 1.62 Å", "S3, S4, S5 and S6": "4 O (3 at 1.42 to 1.46 and 1 at 1.64 to 1.70 Å)", "O1, O2, O4, O5, O6, O7, O8, O9, O10, O12, O14, O15, O17, O18, O19, O20 and O21": "1 S at 1.44 to 1.46 Å and 1 La at 2.45 to 2.74 Å", "O3, O13 and O16": "2 S at 1.59 to 1.70 Å (119 to 129° apart)", "O11": "1 S at 1.42 Å"}, "lowest_mixture_of_other_formulas": [{"formula": "La2(SO4)3", "space_group": "C2/c", "share_of_atoms": 0.586, "formation_energy_eV_per_atom": -2.341, "structure_is_by_analogy": true}, {"formula": "SO3", "space_group": "P2_1/c", "share_of_atoms": 0.414, "formation_energy_eV_per_atom": -1.117, "structure_is_from": "the Materials Project"}], "energy_above_that_mixture_meV_per_atom": -57}, "structure": {"cell": {"a": 6.745, "b": 10.611, "c": 11.671, "alpha": 91.4, "beta": 97.29, "gamma": 95.63}, "sites": [["La", "2i", 0.1085, 0.0968, 0.2622], ["La", "2i", 0.3224, 0.4115, 0.7239], ["S", "2i", 0.0929, 0.8157, 0.4531], ["S", "2i", 0.146, 0.4452, 0.2331], ["S", "2i", 0.1829, 0.1643, 0.9381], ["S", "2i", 0.1947, 0.6725, 0.9121], ["S", "2i", 0.4215, 0.076, 0.7772], ["S", "2i", 0.4591, 0.7016, 0.542], ["O", "2i", -0.0102, 0.917, 0.1171], ["O", "2i", -0.0068, 0.4997, 0.6998], ["O", "2i", 0.0324, 0.4164, 0.1061], ["O", "2i", 0.0452, 0.81, 0.5701], ["O", "2i", 0.0614, 0.2466, 0.6326], ["O", "2i", 0.1682, 0.9407, 0.4203], ["O", "2i", 0.166, 0.7772, 0.8354], ["O", "2i", 0.2051, 0.1683, 0.0623], ["O", "2i", 0.2077, 0.2883, 0.8886], ["O", "2i", 0.2054, 0.3259, 0.2773], ["O", "2i", 0.2212, 0.7029, 0.0324], ["O", "2i", 0.2389, 0.0105, 0.716], ["O", "2i", 0.2729, 0.7275, 0.4435], ["O", "2i", 0.3173, 0.5326, 0.2162], ["O", "2i", 0.3284, 0.5854, 0.8731], ["O", "2i", 0.3793, 0.0942, 0.9116], ["O", "2i", 0.3679, 0.6214, 0.6235], ["O", "2i", 0.4219, 0.3653, 0.5301], ["O", "2i", 0.4097, -0.0022, 0.2095], ["O", "2i", 0.4481, 0.1765, 0.4115], ["O", "2i", 0.469, 0.2024, 0.7377]], "relaxed_in": "r²SCAN", "before_relaxation": {"source": "a guess, made by putting other elements into another crystal's structure, and relaxing or resizing it with learned potentials", "space_group": "P-1", "cell": {"a": 6.596, "b": 10.243, "c": 11.54, "alpha": 90.98, "beta": 96.82, "gamma": 94.72}, "sites": [["La", "2i", 0.1036, 0.0961, 0.2644], ["La", "2i", 0.3367, 0.413, 0.7234], ["S", "2i", 0.0876, 0.8115, 0.4511], ["S", "2i", 0.1372, 0.4475, 0.2342], ["S", "2i", 0.1723, 0.169, 0.9346], ["S", "2i", 0.2128, 0.6721, 0.9116], ["S", "2i", 0.4236, 0.07, 0.7761], ["S", "2i", 0.4644, 0.7037, 0.5423], ["O", "2i", 0.0031, 0.9077, 0.126], ["O", "2i", 0.0077, 0.5108, 0.6898], ["O", "2i", 0.0138, 0.4229, 0.1069], ["O", "2i", 0.0302, 0.7971, 0.5675], ["O", "2i", 0.0656, 0.2446, 0.6412], ["O", "2i", 0.1712, 0.9421, 0.4262], ["O", "2i", 0.1819, 0.7766, 0.8278], ["O", "2i", 0.1853, 0.1686, 0.0602], ["O", "2i", 0.2108, 0.2988, 0.8896], ["O", "2i", 0.2197, 0.3249, 0.2691], ["O", "2i", 0.232, 0.7098, 0.0319], ["O", "2i", 0.2413, 0.0101, 0.708], ["O", "2i", 0.2702, 0.7175, 0.4412], ["O", "2i", 0.2965, 0.5477, 0.2172], ["O", "2i", 0.3582, 0.5825, 0.8793], ["O", "2i", 0.3698, 0.0894, 0.9097], ["O", "2i", 0.3747, 0.6303, 0.6321], ["O", "2i", 0.4101, 0.3707, 0.5232], ["O", "2i", 0.412, 0.0153, 0.2044], ["O", "2i", 0.4496, 0.1653, 0.4224], ["O", "2i", 0.4895, 0.1994, 0.7376]]}}, "notes_on_the_results": {"notes": ["DFT reaches this structure both by itself and after a learned potential has taken the relaxation's first steps. No distortion of lower symmetry was looked for, except any that an order of spins or orbitals brings, so the crystal may be unstable against one.", "Through its 9 O, La1 shares corners with 9 S. Through its 8 O, La2 shares corners with 8 S. Through their 4 O, S1 to S3, S5 and S6 each share corners with 3 La and 1 S (S–O–S 119 to 129°). Through its 4 O, S4 shares corners with 2 La and 1 S (S–O–S 119°).", "The relaxed crystal is itself among the listed phases, one built by analogy with a form of Bi₂S₆O₂₁.", "No moments survive from a start with parallel spins.", "The band gap is direct, at the zone-boundary point k = (0.5, 0, −0.5). The valence bands are as high at the zone-boundary point k = (0.5, 0, 0), to within 0.01 eV. The conduction bands are as low at the zone-boundary point k = (0, 0, 0.5), to within 0.01 eV. Here k is in the reciprocal axes of the conventional cell."]}, "run_times": {"relaxation_and_ground_state": ["The learned potential PET-MAD, first guess at the structure, which DFT may not use (58 atoms): 40 s on 4 vCPUs (AMD EPYC).", "r²SCAN single point, 3 runs (58 atoms): from 21 s (16 k-points, spin-polarised) to 30 s (54 k-points) on 16 vCPUs (AMD EPYC), summing to 74 s.", "r²SCAN relaxation, 2 runs (58 atoms): 27 s (12 k-points, 9 steps) and 35 s (16 k-points, 8 steps) on 16 vCPUs (AMD EPYC).", "r²SCAN single point with band energies, 2 runs (58 atoms, 12 k-points): 50 s (bands at 68 k-points) and 55 s (bands at 84 k-points) on 16 vCPUs (AMD EPYC).", "Together these used 67 vCPU-minutes."]}}